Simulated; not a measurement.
{"material": "Co(0001) on ZnAl₂O₄(001) (spinel structure)", "family": "metal films on oxides and halides", "design": {"metal": "Co(0001)", "substrate": "ZnAl2O4(001)"}, "interface": "Co(0001) on ZnAl₂O₄(001) (spinel structure)", "metal_structure": "hcp", "model": "A clean film on a clean face, at 0 K. It is strained to a common cell with at least six of its atoms to a layer, and never to a smaller one or a multiple of that, even where the two lattices match, so it usually meets the face at many different sites. The work of adhesion is the work to part them, or twice the metal's surface energy if that is less. The contact angle follows from it by the Young–Dupré equation.", "method": "r²SCAN+rVV10 with PAW at 450 eV, in the DFT code. The learned potential PET-MAD searched for the face's reconstruction and the film's placing, and DFT relaxed the lowest that it found, with the ceramic's lower half held and the film's outer layers rigid. There is no dipole correction. Each material's crystal and surface energy, and an insulator's band edges, were calculated once beforehand, and aren't among this design's timed runs.", "check_against_measurements": {"summary": "The work of adhesion was compared with published wetting, mostly read at second hand (Harding 1970, Ogino 1973, Li 1992, Gladkikh 2015, and others). Nearly all is of liquid drops, whose works were divided by 0.78, the median ratio of the liquids' measured tensions to the calculated surface energies. On 46 pairs, changes were 0.73 J/m² off, against 0.84 for predicting none, but changes of substrate alone were no better than predicting none, and Fe, Co and Ni on silica came out about 1 J/m² too low. So the least change is supported only for a change of metal. A single contact angle, fitted to all pairs, does better, at 0.60. Pairs that reacted in the laboratory were left out, though some are allowed here, such as Ti on MgO. The angle was not scored, and the height and the barrier are unchecked. Three pairs that were found later, on Y₂O₃ and BaTiO₃, were missed by 0.4 to 0.6 J/m², and leave those figures nearly as they are. Only 16 of the listed crystals were compared, so the rest are unchecked, as are films of Sb, Bi and compounds.", "properties": {"work of adhesion": {"bar": "missed, with an error in a change of 0.73 J/m² where at most 0.45 was allowed, and 73% of signs right where 80% were needed", "least_change_taken_as_resolved": "0.8 J/m²"}}, "failed": {"a work of adhesion's change between two substrates": "an error in a change of 0.68 J/m², against a bar of 0.45 and 0.60 for predicting no change"}}, "warnings": ["This face is polar, so half of its outermost plane was moved to the slab's other side. A real one may be compensated otherwise.", "To fit the cell, the film is strained by over 7% in one direction, far more than a thick film would hold. The work to part is that strained film's, while the metal's surface energy, which sets the contact angle and caps the work of adhesion, is the unstrained one.", "The pair was screened for reactions by a potential with no spin, which can miss this metal's."], "work_of_adhesion_J_per_m2": 1.06, "work_to_part_J_per_m2": 1.06, "work_to_part_before_sides_relax_J_per_m2": 1.53, "work_to_part_by_PET_MAD_J_per_m2": 1.24, "given_back_as_sides_relax_J_per_m2": {"film": 0.24, "ceramic": 0.23}, "contact_angle_degrees": 126, "metal_surface_energy_J_per_m2": 2.55, "ceramic_surface_energy_mean_of_both_faces_J_per_m2": 1.85, "first_layer_above_highest_ceramic_atom_angstrom": 2.21, "first_layer_to_nearest_ceramic_atom": {"Co–Zn": {"least_angstrom": 2.52, "mean_angstrom": 3.15, "film_atoms": 12, "film_atoms_near_the_least": 2, "near_means_within_angstrom": 0.35}, "Co–O": {"least_angstrom": 2.1, "mean_angstrom": 2.59, "film_atoms": 12, "film_atoms_near_the_least": 6, "near_means_within_angstrom": 0.35}, "Co–Al": {"least_angstrom": 2.65, "mean_angstrom": 3.04, "film_atoms": 12, "film_atoms_near_the_least": 6, "near_means_within_angstrom": 0.35}}, "in_the_top_angstrom_of_a_cell_of_the_bare_face": "8 O, 2 Zn and 4 Al", "area_angstrom2": 65.0, "film_principal_strains": [0.0904, -0.0557], "angle_as_laid_between_film_shortest_in_plane_bond_and_face_shortest_repeat_degrees": 0.0, "k_mesh": [3, 3, 1], "electron_barrier_with_HSE06_edges_eV": 2.56, "ceramic_HSE06_gap_on_its_mesh_eV": 6.05, "barrier_range_over_the_middle_atoms_eV": 0.73, "barrier_definition": "The bulk's HSE06 conduction edge, lined up on the electrostatic potential at the slab's middle atoms, less the slab's r²SCAN+rVV10 Fermi level. The range is the span of those atoms' line-ups. That span is between single sites of a thin, relaxed slab, and isn't the mean's error. In 173 test designs the innermost atoms alone moved the mean by at most about 0.25 eV.", "bulk_HSE06_and_r2SCAN_edges_seconds_on_16_CPUs": 11, "structure_relaxed_by_PET_MAD": {"cell_angstrom": [[5.701, 5.701, 0.0], [-5.701, 5.701, 0.0], [0.0, 0.0, 25.226]], "elements": ["Zn", "O", "O", "O", "O", "Al", "Al", "Al", "Al", "O", "O", "O", "O", "Zn", "Zn", "O", "O", "O", "O", "Al", "Al", "Al", "Al", "O", "O", "O", "O", "Zn", "Zn", "O", "O", "O", "O", "Al", "Al", "Al", "Al", "O", "O", "O", "O", "Zn", "Zn", "O", "O", "O", "O", "Al", "Al", "Al", "Al", "O", "O", "O", "O", "Zn", "Co", "Co", "Co", "Co", "Co", "Co", "Co", "Co", "Co", "Co", "Co", "Co", "Co", "Co", "Co", "Co", "Co", "Co", "Co", "Co", "Co", "Co", "Co", "Co", "Co", "Co", "Co", "Co", "Co", "Co", "Co", "Co", "Co", "Co", "Co", "Co", "Co", "Co", "Co", "Co", "Co", "Co", "Co", "Co", "Co", "Co", "Co", "Co"], "positions_angstrom": [[-1.383, 1.423, 5.756], [-0.003, 11.272, 5.501], [0.003, 5.433, 5.569], [-0.006, 8.817, 5.57], [0.001, 2.979, 5.5], [-1.391, 9.946, 5.832], [-1.383, 4.301, 5.815], [1.389, 4.306, 5.831], [1.381, 9.949, 5.815], [2.937, 5.52, 5.778], [-2.939, 5.522, 5.758], [2.761, 3.028, 5.777], [-2.764, 3.028, 5.759], [1.392, 1.43, 5.75], [-0.0, 7.126, 6.504], [1.598, 4.288, 7.665], [-4.108, 4.261, 7.643], [4.101, 4.26, 7.666], [-1.594, 4.288, 7.643], [-2.833, 8.549, 7.783], [2.829, 8.551, 7.751], [2.831, 5.701, 7.784], [-2.83, 5.699, 7.75], [-1.552, 7.122, 7.805], [4.068, 7.128, 7.784], [-4.069, 7.121, 7.783], [1.55, 7.128, 7.806], [-0.0, 9.976, 8.729], [-0.0, 4.276, 8.729], [-2.859, 8.345, 9.708], [2.857, 8.41, 9.621], [-2.857, 5.842, 9.621], [2.861, 5.906, 9.708], [-4.28, 7.122, 9.639], [1.416, 7.133, 9.697], [-1.415, 7.116, 9.697], [-1.42, 1.429, 9.638], [-0.023, 2.67, 9.833], [0.016, 8.399, 9.867], [0.021, 0.182, 9.832], [-0.016, 5.852, 9.866], [2.848, 5.699, 11.79], [-2.848, 4.276, 10.743], [-1.291, 7.157, 11.632], [-1.256, 1.393, 11.694], [1.261, 1.457, 11.689], [1.296, 7.09, 11.626], [0.081, 11.406, 11.699], [-0.063, 5.69, 11.757], [0.074, 8.56, 11.753], [-0.08, 2.85, 11.701], [1.191, 4.214, 11.885], [1.277, 9.998, 11.848], [-1.188, 10.037, 11.885], [-1.276, 4.259, 11.849], [2.859, 2.846, 11.789], [-1.545, 4.096, 13.804], [-1.987, 6.518, 13.883], [1.343, 1.33, 13.768], [0.942, 3.75, 13.853], [0.254, 5.965, 14.212], [-0.217, 8.272, 14.201], [3.132, 3.089, 14.184], [2.616, 5.472, 14.192], [2.067, 7.726, 13.9], [-4.133, 4.427, 13.804], [4.831, 4.753, 13.853], [-1.266, 1.499, 13.768], [-0.632, 2.975, 15.712], [-1.19, 5.297, 15.826], [-3.476, 5.863, 15.681], [1.661, 2.468, 15.814], [1.271, 4.825, 15.936], [0.929, 7.308, 15.923], [-1.594, 7.65, 15.916], [3.741, 4.461, 15.929], [3.282, 6.922, 15.818], [-2.976, 3.511, 15.693], [0.399, 9.743, 15.832], [-0.123, 0.633, 15.698], [-1.613, 4.012, 17.723], [-2.088, 6.387, 17.723], [1.237, 1.161, 17.723], [0.762, 3.537, 17.723], [0.287, 5.912, 17.723], [-0.188, 8.287, 17.723], [3.137, 3.062, 17.723], [2.662, 5.437, 17.723], [2.187, 7.812, 17.723], [-3.989, 4.487, 17.723], [5.037, 4.962, 17.723], [-1.138, 1.636, 17.723], [-0.663, 3.062, 19.726], [-1.138, 5.437, 19.726], [-3.514, 5.912, 19.726], [1.712, 2.586, 19.726], [1.237, 4.962, 19.726], [0.762, 7.337, 19.726], [-1.613, 7.812, 19.726], [3.612, 4.487, 19.726], [3.137, 6.862, 19.726], [-3.038, 3.537, 19.726], [0.287, 9.712, 19.726], [-0.188, 0.686, 19.726]]}, "structure_relaxed_by_DFT": {"cell_angstrom": [[5.701, 5.701, 0.0], [-5.701, 5.701, 0.0], [0.0, 0.0, 25.226]], "elements": ["Zn", "O", "O", "O", "O", "Al", "Al", "Al", "Al", "O", "O", "O", "O", "Zn", "Zn", "O", "O", "O", "O", "Al", "Al", "Al", "Al", "O", "O", "O", "O", "Zn", "Zn", "O", "O", "O", "O", "Al", "Al", "Al", "Al", "O", "O", "O", "O", "Zn", "Zn", "O", "O", "O", "O", "Al", "Al", "Al", "Al", "O", "O", "O", "O", "Zn", "Co", "Co", "Co", "Co", "Co", "Co", "Co", "Co", "Co", "Co", "Co", "Co", "Co", "Co", "Co", "Co", "Co", "Co", "Co", "Co", "Co", "Co", "Co", "Co", "Co", "Co", "Co", "Co", "Co", "Co", "Co", "Co", "Co", "Co", "Co", "Co", "Co", "Co", "Co", "Co", "Co", "Co", "Co", "Co", "Co", "Co", "Co", "Co"], "positions_angstrom": [[-1.383, 1.423, 5.756], [-0.003, 11.272, 5.501], [0.003, 5.433, 5.569], [-0.006, 8.817, 5.57], [0.001, 2.979, 5.5], [-1.391, 9.946, 5.832], [-1.383, 4.301, 5.815], [1.389, 4.306, 5.831], [1.381, 9.949, 5.815], [2.937, 5.52, 5.778], [-2.939, 5.522, 5.758], [2.761, 3.028, 5.777], [-2.764, 3.028, 5.759], [1.392, 1.43, 5.75], [-0.0, 7.126, 6.504], [1.598, 4.288, 7.665], [-4.108, 4.261, 7.643], [4.101, 4.26, 7.666], [-1.594, 4.288, 7.643], [-2.833, 8.549, 7.783], [2.829, 8.551, 7.751], [2.831, 5.701, 7.784], [-2.83, 5.699, 7.75], [-1.552, 7.122, 7.805], [4.068, 7.128, 7.784], [-4.069, 7.121, 7.783], [1.55, 7.128, 7.806], [0.0, 9.976, 8.729], [0.0, 4.276, 8.729], [-2.853, 8.351, 9.691], [2.853, 8.409, 9.619], [-2.851, 5.841, 9.618], [2.856, 5.898, 9.691], [-4.272, 7.127, 9.653], [1.422, 7.123, 9.7], [-1.419, 7.127, 9.7], [-1.427, 1.423, 9.656], [-0.026, 2.671, 9.799], [0.029, 8.394, 9.842], [0.027, 0.178, 9.799], [-0.025, 5.857, 9.838], [2.859, 5.707, 11.837], [-2.846, 4.275, 10.766], [-1.275, 7.176, 11.623], [-1.252, 1.38, 11.65], [1.256, 1.465, 11.648], [1.284, 7.067, 11.623], [0.079, 11.395, 11.639], [-0.063, 5.676, 11.699], [0.073, 8.57, 11.706], [-0.074, 2.853, 11.642], [1.188, 4.217, 11.89], [1.275, 9.995, 11.87], [-1.177, 10.03, 11.899], [-1.265, 4.256, 11.87], [2.848, 2.824, 11.842], [-1.624, 4.092, 13.94], [-2.074, 6.512, 14.06], [1.202, 1.244, 14.001], [0.838, 3.691, 14.033], [0.253, 5.982, 14.317], [-0.241, 8.291, 14.322], [3.103, 3.098, 14.33], [2.605, 5.485, 14.335], [2.066, 7.78, 14.065], [-4.077, 4.495, 13.929], [4.862, 4.889, 14.036], [-1.224, 1.651, 14.002], [-0.197, 2.588, 15.983], [-0.728, 4.913, 16.083], [-3.068, 5.432, 15.961], [2.132, 2.078, 16.114], [1.66, 4.469, 16.17], [1.261, 6.916, 16.164], [-1.199, 7.302, 16.165], [4.106, 4.045, 16.174], [3.649, 6.433, 16.115], [-2.56, 3.076, 15.969], [0.797, 9.305, 16.086], [0.268, 0.222, 15.978], [-1.657, 4.049, 18.094], [-2.132, 6.424, 18.094], [1.193, 1.198, 18.094], [0.718, 3.574, 18.094], [0.243, 5.949, 18.094], [-0.232, 8.324, 18.094], [3.094, 3.099, 18.094], [2.618, 5.474, 18.094], [2.143, 7.849, 18.094], [-4.032, 4.524, 18.094], [4.994, 4.999, 18.094], [-1.182, 1.674, 18.094], [-0.707, 3.099, 20.097], [-1.182, 5.474, 20.097], [-3.557, 5.949, 20.097], [1.668, 2.624, 20.097], [1.193, 4.999, 20.097], [0.718, 7.374, 20.097], [-1.657, 7.849, 20.097], [3.569, 4.524, 20.097], [3.094, 6.899, 20.097], [-3.082, 3.574, 20.097], [0.243, 9.749, 20.097], [-0.232, 0.723, 20.097]]}, "run_times": ["search of a film's placings with PET-MAD (104 atoms): 67 s on 16 vCPUs (AMD EPYC).", "r²SCAN+rVV10 relaxation of a slab (104 atoms): 797 s on 60 vCPUs (Intel Xeon).", "r²SCAN+rVV10 relaxation of a slab, 5 runs (48 to 56 atoms): 24 to 3,814 s each on 16 vCPUs (AMD EPYC, Intel Xeon).", "r²SCAN+rVV10 levels of a slab (104 atoms): 76 s on 60 vCPUs (AMD EPYC)."]}